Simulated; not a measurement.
{"formula": "SrV2O6", "space_group": "C2/m", "property": "point defect", "of": {"defect": "Cl on O's site", "site": ["O", "4i", 0.3184, 0, 0.8488]}, "method": {"name": "HSE06 supercell at one k-point, with the atoms held where r²SCAN left them after a search in PBEsol, and corrected for its size", "program": "VASP 6.6.1, with our DFT code for the band gap and the permittivities, and pydefect 0.10.1 for the correction"}, "notes": ["Only the nearest neighbours are listed, so longer bonds may be left out.", "In such a compound of V, HSE06's gap may be too wide as well as too narrow, and the levels' depths err with it.", "The remaining notes are on the crystal's structure and ground state.", "In our tests on thirteen oxides of pentavalent V, the gap in r²SCAN was from 13% narrower than the measured one to 30% wider, and more often wider."], "caution": "Some of these results are doubtful; see the notes after them.", "structure": {"cell": {"a": 9.298, "b": 3.635, "c": 7.397, "beta": 109.35}, "sites": [["Sr", "2a", 0, 0, 0], ["V", "4i", 0.1858, 0, 0.6307], ["O", "4i", 0.0244, 0, 0.6794], ["O", "4i", 0.3019, 0, 0.4355], ["O", "4i", 0.3184, 0, 0.8488]], "relaxed_in": "r²SCAN", "starting_structure": "a calculated one from the Alexandria database"}, "values": {"host_band_gap_eV": 4.0, "stable_charges": [1, 0], "transition_levels": [{"charges": "+1/0", "above_valence_band_eV": 2.05, "below_conduction_band_eV": 1.95}]}, "ground_state": {"method": "r²SCAN", "program": "our DFT code", "energy_above_hull_meV_per_atom": 33, "magnetic_order": "none"}, "notes_on_the_results": {"notes": ["The perfect crystal gains by a distortion that a defect or a carrier set off in another calculation, so it is probably unstable at 0 K, and these numbers are for the undistorted form.", "Charges from +1 to −1 were calculated, in a supercell of 72 atoms whose images lie 9.8 Å apart. There, at one mean-value k-point, away from Γ, VASP relaxed eleven defect structures with PBEsol, and then, with r²SCAN, the best at each charge that the defect held. A relaxation stops, often at its first step in the second functional, once it is predicted to gain under 4 meV more in the first or 8 meV in the second, and that gain is counted. One that runs out of steps may have up to 50 meV left. The size correction (after Kumagai and Oba) uses a static permittivity of 9 to 32 by axis. Of three sites it is on the one that is lowest at a charge of +1, by 0.34 and 1.22 eV in PBEsol. Its other charges were started only there, and on another site its levels may differ.", "VASP then ran HSE06 on three of the defect's structures and on the perfect cell, with the atoms held. Those are the states that were stable in r²SCAN or might become so, and the hybrid hasn't tested any other charge. The valence-band top is the perfect cell's highest level, moved by r²SCAN's step from its k-point to the true top, and the gap of 4.0 eV is HSE06's by our DFT code.", "As the Fermi level rises through the gap, the defect's charge goes from +1 to 0. (+1/0) lies 2.05 eV above the valence-band top and 1.95 eV below the conduction-band bottom. No negative state was found to be stable in the gap.", "Counting from the valence-band top, the study from r²SCAN's energies, in the same gap, has (+1/0) at 2.52 eV.", "At a charge of +1, it has 1 V at 2.55 Å, 3 Sr at 2.79 to 2.98 Å and 3 O at 2.88 to 2.99 Å, where O had 1 V at 1.67 Å, 2 Sr at 2.48 Å and 3 O at 2.60 to 2.72 Å, and lies 0.4 Å off the site. At a charge of 0, with one unpaired electron and 82% of the atoms' spin on one V, it has 1 V at 2.70 Å, 3 Sr at 2.81 to 2.90 Å and 5 O at 2.90 to 3.30 Å, where O had 1 V at 1.67 Å, 2 Sr at 2.48 Å and 5 O at 2.60 to 3.44 Å, and lies 0.4 Å off the site, and one V atom has moved 0.7 Å away from the defect's site.", "At a charge of 0, HSE06 leaves a force of 1.6 eV/Å, net of any in the perfect cell, on an atom, so that state might gain up to some tenths of an eV by relaxing.", "At a charge of −1 the extra electrons spread widely from each of the search's usual starting structures that settled in PBEsol, whose conduction band lies too low. A DX centre isn't ruled out.", "The remaining notes are on the crystal's structure and ground state.", "The crystal lies 33 meV per atom above another structure of this formula, a measured one (COD 1540209) in space group Pnma."], "on_the_method": {"known_error": "Twenty donors' levels were 0.13 eV from measured ones on average, but the eight deeper than 0.1 eV were 0.3 off and the worst 1.2."}}, "run_times": {"this_property": ["Our DFT code, r²SCAN single point (9 atoms, 100 k-points): 10 s on 4 vCPUs (Intel Xeon).", "Our DFT code, HSE06 single point with band energies (9 atoms, 100 k-points, bands at 2 k-points): 44 s on 16 vCPUs (AMD EPYC).", "Our DFT code, r²SCAN single point with band energies (9 atoms, 192 k-points, bands at 4 k-points): 12 s on 4 vCPUs (Intel Xeon).", "Our DFT code, r²SCAN DFPT Γ-point phonons, permittivity and Born charges with their ground state (9 atoms, 120 k-points, further k-points of its own for the field's response): 17 s on 16 vCPUs (AMD EPYC).", "pydefect, finite-size charge corrections, 15 runs: 2 to 3 s each on 4 vCPUs (Intel Xeon), summing to 31 s.", "Its runs, timed or not, include those on the perfect crystal, and the semilocal search for the defect's structures."]}}